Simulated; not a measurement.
{"subject": "A step of wet etching: the Si–O bond of Si(OH)₂–O in the ring Si(OH)₂O(SiH₂O)₄, attacked in water by HF with HCl, with 3 further water molecules", "context": "The cluster is a free molecule that stands for one site of SiO₂, with no lattice to hold it. The etchant is met in HF–HCl cleans. Clusters and etchants are crossed systematically, so this needn't be a workable etch, and one step's rate isn't a film's etch rate.", "cluster_smiles": "O[Si:1]1(O)O[SiH2]O[SiH2]O[SiH2]O[SiH2][O:2]1", "etchant_smiles": "[FH:3].Cl", "numbered_atoms": "1 is the centre, 2 leaves it, and 3 or an atom like it attacks. Protons on N, O, S and halogens are free to move, so the names are of the starting forms.", "total_charge": 0, "method": {"search": "A learned potential (OrbMol-v2), with a correction for the solvent that we fitted to DFT, searched at random for the complexes, intermediates and saddles, with protons passing directly or by way of the other molecules. It kept only paths on which the named etchant breaks the named bond, though a water may bind the centre too, and which leave the cluster's other bonds whole. So an attack by another of the molecules, on another bond or on a capping group may be faster. Most of that search ran on a quicker network that we taught to copy the potential, which then refined the lowest. All structures are closed shells, so no path by way of radicals, or of the solid's own electrons and holes, was searched.", "structures_and_vibrations": "B3LYP-D4 in PySCF, in a C-PCM continuum of water with SMD's radii (but at least 2 Å for metals), then converged the lowest candidates, followed each saddle downhill to both its ends by relaxations in short steps, and gave the vibrations, by differences of its forces. Its basis is def2-SVP on H to F, and def2-TZVP on heavier atoms without the main groups' f functions, with diffuse functions on N, chalcogens and halogens. Every structure, vibration and energy here is from DFT or beyond. ", "energies": "Final energies are single points by PySCF, in the def2-TZVPD basis with density fitting, in SMD's continuum of water at 25 °C, with SMD18's radii for Br and I and at least 2 Å for each metal. Elements past Kr have def2's scalar-relativistic core potentials, and there is no other relativity, no spin–orbit coupling and no counterpoise correction. The second continuum is C-PCM, with 1.2 times the van der Waals radii (1.32 Å for H, and at least 2.4 Å for metals) and no surface tensions. The values in a vacuum are on the same structures. There most ions with two or more negative charges don't bind their last electrons, which only the basis holds in. CCSD(T) is a composite estimate of its basis limit in a vacuum, with ωB97M-V's solvation energy added: Hartree–Fock in quadruple zeta, MP2's correlation extrapolated from triple and quadruple zeta (both by PySCF), and Psi4's DLPNO-CCSD(T) less its local MP2 in triple zeta, with its normal cut-offs, but for a tight one on pairs and looser ones on triples. The bases are jun-cc-pV(n+d)Z for H, B to F and Al to Cl, cc-pwCVnZ for the d block, and aug-cc-pwCVnZ less its highest diffuse shell for the heavier p block, with core potentials from Cu on. The d block's outer cores and the heavier p block's d shells are correlated, and other cores are frozen. On 14 small reactions of ours, the local approximation was 0.014 eV (0.6% of their mean size) from canonical CCSD(T) on average, and at most 0.04 eV (3%), and bound every complex a little too weakly.", "charges_and_bond_orders": "Charges, Wiberg's bond orders (both in intrinsic atomic orbitals) and frontier levels are ωB97M-V's in SMD. Atoms are numbered by their lines in that point's own structure, and angles are in degrees.", "free_energies": "A free energy adds to each method's energy the zero-point and thermal terms of a rigid rotor and harmonic oscillator, with Grimme's free-rotor entropy for soft modes, at 1 mol/L. Each state is the lowest arrangement that was found for it, with no symmetry number or entropy of conformers, so values are for one bond. Changes of conformer and of hydrogen bonds, the moves of protons away from an intermediate's centre or within the reactants' and products' complexes, and a metal's uptake of water are all taken to be fast.", "barriers_and_rates": "The barrier is the largest rise in free energy along the path, from the separate reactants, their complex, or any intermediate that is reached before that rise's top. B3LYP-D4, with estimated thermal terms, judges which minima off the path are so reached. But where such a minimum seemed deep enough to raise the barrier, and its way in lay within about 30 kJ/mol of that top, ωB97M-V at 25 °C settles it for all methods. Every method's barrier is along the path that is lowest by ωB97M-V, which needn't be its own lowest. Rates are Eyring's, with no tunnelling or recrossing. The continuum is that of pure water at 25 °C at every temperature, which is a rough stand-in for a hot or concentrated bath, and its own entropy is counted in the energy. Bringing molecules together costs a gas's entropy here, so a barrier from the separate reactants probably grows too fast with temperature, by roughly 15 kJ/mol in 100 K, and these rates give no reliable activation energy."}, "known_errors": "These calculations missed their check against measurements, in every method. On 31 measured rates of molecules in water, ωB97M-V's barriers are 13 kJ/mol (17%) off on average, which is over a hundredfold in rate. It orders 49 of 53 clearly different pairs of molecules' rates rightly, but its differences are about as far off as the measured ones are large. Against 19 etch rates of Si, Ge and their compounds, each taken as one site's barrier, it's 27 kJ/mol (30%) off, and orders only 16 of 21 clear pairs rightly, so it doesn't predict selectivities. Its 22 activation energies are 30 kJ/mol (51%) too low on average. No molecule tested an oxidation, fluoride's attack on Si, or any bond of Si or Ge but Si–O, and nothing tested HfO₂, ZrO₂, a low-k film or any III–V compound but AlN. For Si–O bonds, ωB97M-V's barriers are 13 kJ/mol (19%) too high on average for four methylsiloxanes with H₃O⁺ and OH⁻, but 30 (30%) too low against six etch rates of silica. In our own tests, three new searches in place of the one, with an earlier and less thorough way of following them up, moved 102 barriers by 4 kJ/mol (6%) on average, 13 of them by over 10, and by at most 26. Converging and vibrating the structures again in a triple-zeta basis on every atom moved 21 smaller cases' barriers by 1.2 kJ/mol (1.4%) on average, and by at most 4. The forces leave out the grid's response. Adding it, on a finer grid, moved 34 structures' free energies by 0.3 kJ/mol on average (0.4% of a typical barrier), and by at most 3.", "separate_reactants": {"about": "The zero of every level is the cluster alone at 1 mol/L, and the etchant together with its waters at 1 mol/L, each in the continuum. That leaves out the coming together of Cl⁻, H₃O⁺ and HF from a dilute bath, whose free energy is +45 kJ/mol by ωB97M-V at 1 mol/L, from three waters round each.", "cluster": {"centre": "Si2", "centre's_charge": 1.96, "centre's_neighbours": [{"atoms": "Si2–O12", "group": "O(Si), which leaves", "length_ang": 1.628, "bond_order": 0.71, "charge": -1.02, "hydrogen_bonds_accepted": 0}, {"atoms": "Si2–O1", "group": "OH", "length_ang": 1.634, "bond_order": 0.75, "charge": -0.91, "hydrogen_bonds_accepted": 0, "angle_from_the_leaving_atom": 110}, {"atoms": "Si2–O3", "group": "OH", "length_ang": 1.625, "bond_order": 0.77, "charge": -0.91, "hydrogen_bonds_accepted": 0, "angle_from_the_leaving_atom": 111}, {"atoms": "Si2–O4", "group": "O(Si)", "length_ang": 1.622, "bond_order": 0.71, "charge": -1.02, "hydrogen_bonds_accepted": 0, "angle_from_the_leaving_atom": 109}], "highest_filled_eV": -10.848, "lowest_empty_eV": 0.76}, "etchant_with_its_waters": {"molecules": "Cl⁻ + HF + H₃O⁺ + 2 H₂O", "highest_filled_eV": -9.801, "imaginary_modes_counted_as_real_per_cm": ["38i"]}}, "mechanism": "associative: the centre takes a new group, and the bond breaks afterwards", "lowest_path_found": [{"point": "the reactants' complex", "molecules": "Si₅H₁₀O₇ + HF + Cl⁻ + H₃O⁺ + 2 H₂O", "free_energy_at_25_C_kJ_per_mol": {"ωB97M-V": 14.9, "PBE0-D3(BJ)": 12.4, "r²SCAN-D4": 13.3, "LC-ωPBE-D3(BJ)": 16.2, "ωB97M-V in C-PCM": 16.7}, "energy_without_thermal_terms_by_ωB97M-V_kJ_per_mol": -53.6, "centre": "Si2", "centre's_charge": 1.94, "centre's_neighbours": [{"atoms": "Si2–O12", "group": "O(Si), which leaves", "length_ang": 1.619, "bond_order": 0.73, "charge": -1.01, "hydrogen_bonds_accepted": 0}, {"atoms": "Si2–O1", "group": "OH", "length_ang": 1.648, "bond_order": 0.7, "charge": -0.87, "hydrogen_bonds_accepted": 1, "angle_from_the_leaving_atom": 111}, {"atoms": "Si2–O3", "group": "OH", "length_ang": 1.621, "bond_order": 0.79, "charge": -0.91, "hydrogen_bonds_accepted": 0, "angle_from_the_leaving_atom": 106}, {"atoms": "Si2–O4", "group": "O(Si)", "length_ang": 1.622, "bond_order": 0.72, "charge": -1.01, "hydrogen_bonds_accepted": 0, "angle_from_the_leaving_atom": 111}]}, {"point": "saddle 1", "what": "Between the two ends of its descents, Si2–F13 forms and H28 moves from F13 to O17.", "unstable_mode_per_cm": "174i", "that_mode_mostly_changes": ["Si2–F13", "F13–H28"], "free_energy_at_25_C_kJ_per_mol": {"ωB97M-V": 55.8, "PBE0-D3(BJ)": 62.3, "r²SCAN-D4": 54.7, "LC-ωPBE-D3(BJ)": 59.9, "ωB97M-V in C-PCM": 65.7}, "energy_without_thermal_terms_by_ωB97M-V_kJ_per_mol": -20.8, "centre": "Si2", "centre's_charge": 1.9, "centre's_neighbours": [{"atoms": "Si2–O12", "group": "O(Si), which leaves", "length_ang": 1.69, "bond_order": 0.61, "charge": -1.01, "hydrogen_bonds_accepted": 1}, {"atoms": "Si2–O1", "group": "OH", "length_ang": 1.642, "bond_order": 0.76, "charge": -0.89, "hydrogen_bonds_accepted": 0, "angle_from_the_leaving_atom": 98}, {"atoms": "Si2–O3", "group": "OH", "length_ang": 1.668, "bond_order": 0.69, "charge": -0.85, "hydrogen_bonds_accepted": 1, "angle_from_the_leaving_atom": 95}, {"atoms": "Si2–O4", "group": "O(Si)", "length_ang": 1.634, "bond_order": 0.7, "charge": -1.01, "hydrogen_bonds_accepted": 0, "angle_from_the_leaving_atom": 98}, {"atoms": "Si2–F13", "group": "F", "length_ang": 2.116, "bond_order": 0.24, "charge": -0.6, "hydrogen_bonds_accepted": 1, "angle_from_the_leaving_atom": 177}], "other_changing_bonds": [{"atoms": "F13–H28", "length_ang": 1.292, "bond_order": 0.28}, {"atoms": "O17–H28", "length_ang": 1.092, "bond_order": 0.54}]}, {"point": "intermediate 1", "what": "an adduct", "molecules": "Si₅H₁₀O₇F⁻ + Cl⁻ + 2 H₃O⁺ + H₂O", "free_energy_at_25_C_kJ_per_mol": {"ωB97M-V": 42.6, "PBE0-D3(BJ)": 44.0, "r²SCAN-D4": 39.6, "LC-ωPBE-D3(BJ)": 44.4, "ωB97M-V in C-PCM": 46.3}, "energy_without_thermal_terms_by_ωB97M-V_kJ_per_mol": -40.7, "centre": "Si2", "centre's_charge": 1.91, "centre's_neighbours": [{"atoms": "Si2–O12", "group": "O(Si), which leaves", "length_ang": 1.776, "bond_order": 0.51, "charge": -0.98, "hydrogen_bonds_accepted": 1}, {"atoms": "Si2–O1", "group": "OH", "length_ang": 1.678, "bond_order": 0.7, "charge": -0.88, "hydrogen_bonds_accepted": 1, "angle_from_the_leaving_atom": 90}, {"atoms": "Si2–O3", "group": "OH", "length_ang": 1.697, "bond_order": 0.63, "charge": -0.82, "hydrogen_bonds_accepted": 1, "angle_from_the_leaving_atom": 89}, {"atoms": "Si2–O4", "group": "O(Si)", "length_ang": 1.664, "bond_order": 0.66, "charge": -1.0, "hydrogen_bonds_accepted": 0, "angle_from_the_leaving_atom": 90}, {"atoms": "Si2–F13", "group": "F", "length_ang": 1.723, "bond_order": 0.5, "charge": -0.65, "hydrogen_bonds_accepted": 0, "angle_from_the_leaving_atom": 178}]}, {"point": "saddle 2", "what": "Between the two ends of its descents, H33 moves from O16 to O12.", "unstable_mode_per_cm": "281i", "that_mode_mostly_changes": ["O12–H33", "O16–H33"], "free_energy_at_25_C_kJ_per_mol": {"ωB97M-V": 36.5, "PBE0-D3(BJ)": 41.6, "r²SCAN-D4": 34.7, "LC-ωPBE-D3(BJ)": 37.4, "ωB97M-V in C-PCM": 39.3}, "energy_without_thermal_terms_by_ωB97M-V_kJ_per_mol": -35.9, "note": "By ωB97M-V, with the thermal terms, it lies under a neighbouring minimum, and so is no barrier from that side.", "centre": "Si2", "centre's_charge": 1.92, "centre's_neighbours": [{"atoms": "Si2–O12", "group": "O(Si), which leaves", "length_ang": 1.819, "bond_order": 0.45, "charge": -0.93, "hydrogen_bonds_accepted": 1}, {"atoms": "Si2–O1", "group": "OH", "length_ang": 1.689, "bond_order": 0.65, "charge": -0.83, "hydrogen_bonds_accepted": 1, "angle_from_the_leaving_atom": 87}, {"atoms": "Si2–O3", "group": "OH", "length_ang": 1.661, "bond_order": 0.74, "charge": -0.91, "hydrogen_bonds_accepted": 0, "angle_from_the_leaving_atom": 88}, {"atoms": "Si2–O4", "group": "O(Si)", "length_ang": 1.66, "bond_order": 0.65, "charge": -1.01, "hydrogen_bonds_accepted": 0, "angle_from_the_leaving_atom": 89}, {"atoms": "Si2–F13", "group": "F", "length_ang": 1.712, "bond_order": 0.51, "charge": -0.64, "hydrogen_bonds_accepted": 0, "angle_from_the_leaving_atom": 177}], "other_changing_bonds": [{"atoms": "O12–H33", "length_ang": 1.267, "bond_order": 0.35}, {"atoms": "O16–H33", "length_ang": 1.155, "bond_order": 0.47}]}, {"point": "intermediate 2", "what": "an adduct", "molecules": "Si₅H₁₁O₇F + Cl⁻ + H₃O⁺ + 2 H₂O", "free_energy_at_25_C_kJ_per_mol": {"ωB97M-V": 33.0, "PBE0-D3(BJ)": 41.1, "r²SCAN-D4": 36.7, "LC-ωPBE-D3(BJ)": 36.1, "ωB97M-V in C-PCM": 32.4}, "energy_without_thermal_terms_by_ωB97M-V_kJ_per_mol": -41.7, "centre": "Si2", "centre's_charge": 1.93, "centre's_neighbours": [{"atoms": "Si2–O12", "group": "OH(Si), which leaves", "length_ang": 1.897, "bond_order": 0.38, "charge": -0.85, "hydrogen_bonds_accepted": 0}, {"atoms": "Si2–O1", "group": "OH", "length_ang": 1.678, "bond_order": 0.66, "charge": -0.84, "hydrogen_bonds_accepted": 1, "angle_from_the_leaving_atom": 86}, {"atoms": "Si2–O3", "group": "OH", "length_ang": 1.652, "bond_order": 0.75, "charge": -0.9, "hydrogen_bonds_accepted": 0, "angle_from_the_leaving_atom": 86}, {"atoms": "Si2–O4", "group": "O(Si)", "length_ang": 1.651, "bond_order": 0.66, "charge": -1.01, "hydrogen_bonds_accepted": 0, "angle_from_the_leaving_atom": 86}, {"atoms": "Si2–F13", "group": "F", "length_ang": 1.691, "bond_order": 0.53, "charge": -0.63, "hydrogen_bonds_accepted": 0, "angle_from_the_leaving_atom": 178}]}, {"point": "saddle 3", "what": "Between the two ends of its descents, Si2–O12 breaks.", "unstable_mode_per_cm": "152i", "that_mode_mostly_changes": ["Si2–O12"], "free_energy_at_25_C_kJ_per_mol": {"ωB97M-V": 36.1, "PBE0-D3(BJ)": 45.8, "r²SCAN-D4": 41.8, "LC-ωPBE-D3(BJ)": 42.8, "ωB97M-V in C-PCM": 36.2}, "energy_without_thermal_terms_by_ωB97M-V_kJ_per_mol": -36.6, "centre": "Si2", "centre's_charge": 1.97, "centre's_neighbours": [{"atoms": "Si2–O12", "group": "OH(Si), which leaves", "length_ang": 2.277, "bond_order": 0.2, "charge": -0.88, "hydrogen_bonds_accepted": 0}, {"atoms": "Si2–O1", "group": "OH", "length_ang": 1.657, "bond_order": 0.69, "charge": -0.85, "hydrogen_bonds_accepted": 1, "angle_from_the_leaving_atom": 80}, {"atoms": "Si2–O3", "group": "OH", "length_ang": 1.63, "bond_order": 0.78, "charge": -0.89, "hydrogen_bonds_accepted": 0, "angle_from_the_leaving_atom": 83}, {"atoms": "Si2–O4", "group": "O(Si)", "length_ang": 1.626, "bond_order": 0.7, "charge": -1.01, "hydrogen_bonds_accepted": 0, "angle_from_the_leaving_atom": 81}, {"atoms": "Si2–F13", "group": "F", "length_ang": 1.641, "bond_order": 0.58, "charge": -0.61, "hydrogen_bonds_accepted": 0, "angle_from_the_leaving_atom": 177}]}, {"point": "the products' complex", "molecules": "Si₅H₁₁O₇F + Cl⁻ + H₃O⁺ + 2 H₂O", "free_energy_at_25_C_kJ_per_mol": {"ωB97M-V": 0.8, "PBE0-D3(BJ)": 2.2, "r²SCAN-D4": 0.4, "LC-ωPBE-D3(BJ)": 7.4, "ωB97M-V in C-PCM": 0.3}, "energy_without_thermal_terms_by_ωB97M-V_kJ_per_mol": -71.3, "centre": "Si2", "centre's_charge": 2.0, "centre's_neighbours": [{"atoms": "Si2–O12", "group": "OH(Si), which leaves", "length_ang": 3.53, "bond_order": 0, "charge": -0.88, "hydrogen_bonds_accepted": 1}, {"atoms": "Si2–O1", "group": "OH", "length_ang": 1.614, "bond_order": 0.79, "charge": -0.91, "hydrogen_bonds_accepted": 0}, {"atoms": "Si2–O3", "group": "OH", "length_ang": 1.632, "bond_order": 0.74, "charge": -0.89, "hydrogen_bonds_accepted": 1}, {"atoms": "Si2–O4", "group": "O(Si)", "length_ang": 1.608, "bond_order": 0.75, "charge": -1.01, "hydrogen_bonds_accepted": 0}, {"atoms": "Si2–F13", "group": "F", "length_ang": 1.606, "bond_order": 0.63, "charge": -0.58, "hydrogen_bonds_accepted": 0}]}], "barrier": {"at_25_C_kJ_per_mol": {"ωB97M-V": 55.8, "PBE0-D3(BJ)": 62.3, "r²SCAN-D4": 54.7, "LC-ωPBE-D3(BJ)": 59.9, "ωB97M-V in C-PCM": 65.7}, "range_over_the_methods_kJ_per_mol": 11.0, "that_range_as_percent_of_ωB97M-V's_barrier": 20, "by_ωB97M-V_it_runs": "from the separate reactants to saddle 1", "its_parts_by_ωB97M-V_kJ_per_mol": {"energy_in_a_vacuum": -53.9, "the_continuum": 33.1, "zero_point_energy": 16.6, "thermal_enthalpy": -1.5, "minus_T_times_entropy": 61.5}, "the_same_rise_by_the_structures'_B3LYP-D4_kJ_per_mol": 64.9}, "rates": [{"celsius": 25, "barrier_by_ωB97M-V_kJ_per_mol": 55.8, "log10_of_the_rate_per_second_with_1_mol_per_L_of_etchant_with_its_parts_together": {"ωB97M-V": 3.0, "PBE0-D3(BJ)": 1.9, "r²SCAN-D4": 3.2, "LC-ωPBE-D3(BJ)": 2.3, "ωB97M-V in C-PCM": 1.3}}, {"celsius": 80, "barrier_by_ωB97M-V_kJ_per_mol": 67.3, "log10_of_the_rate_per_second_with_1_mol_per_L_of_etchant_with_its_parts_together": {"ωB97M-V": 2.9, "PBE0-D3(BJ)": 1.9, "r²SCAN-D4": 3.1, "LC-ωPBE-D3(BJ)": 2.3, "ωB97M-V in C-PCM": 1.4}}], "another_path": {"mechanism": "associative: the centre takes a new group, and the bond breaks afterwards", "points": ["the reactants' complex", {"point": "saddle 4", "what": "Between the two ends of its descents, Si2–F13 forms, H31 moves from F13 to O15 and H35 moves from O17 to O1.", "unstable_mode_per_cm": "204i", "that_mode_mostly_changes": ["Si2–F13", "F13–H31", "O15–H31"], "free_energy_at_25_C_kJ_per_mol": {"ωB97M-V": 58.3, "PBE0-D3(BJ)": 64.9, "r²SCAN-D4": 56.0, "LC-ωPBE-D3(BJ)": 61.1, "ωB97M-V in C-PCM": 64.8}, "energy_without_thermal_terms_by_ωB97M-V_kJ_per_mol": -10.6, "centre": "Si2", "centre's_charge": 1.91, "centre's_neighbours": [{"atoms": "Si2–O12", "group": "O(Si), which leaves", "length_ang": 1.665, "bond_order": 0.63, "charge": -1.02, "hydrogen_bonds_accepted": 0}, {"atoms": "Si2–O1", "group": "OH", "length_ang": 1.671, "bond_order": 0.66, "charge": -0.83, "hydrogen_bonds_accepted": 1, "angle_from_the_leaving_atom": 97}, {"atoms": "Si2–O3", "group": "OH", "length_ang": 1.645, "bond_order": 0.76, "charge": -0.9, "hydrogen_bonds_accepted": 0, "angle_from_the_leaving_atom": 98}, {"atoms": "Si2–O4", "group": "O(Si)", "length_ang": 1.642, "bond_order": 0.69, "charge": -1.01, "hydrogen_bonds_accepted": 0, "angle_from_the_leaving_atom": 101}, {"atoms": "Si2–F13", "group": "F", "length_ang": 2.107, "bond_order": 0.24, "charge": -0.59, "hydrogen_bonds_accepted": 1, "angle_from_the_leaving_atom": 177}], "other_changing_bonds": [{"atoms": "O1–H35", "length_ang": 1.369, "bond_order": 0.27}, {"atoms": "F13–H31", "length_ang": 1.233, "bond_order": 0.32}, {"atoms": "O15–H31", "length_ang": 1.127, "bond_order": 0.5}, {"atoms": "O17–H35", "length_ang": 1.089, "bond_order": 0.55}]}, {"point": "intermediate 3", "what": "an adduct", "molecules": "Si₅H₁₁O₇F + Cl⁻ + H₃O⁺ + 2 H₂O", "free_energy_at_25_C_kJ_per_mol": {"ωB97M-V": 13.9, "PBE0-D3(BJ)": 23.9, "r²SCAN-D4": 17.5, "LC-ωPBE-D3(BJ)": 22.1, "ωB97M-V in C-PCM": 17.6}, "energy_without_thermal_terms_by_ωB97M-V_kJ_per_mol": -64.2, "centre": "Si2", "centre's_charge": 1.92, "centre's_neighbours": [{"atoms": "Si2–O12", "group": "O(Si), which leaves", "length_ang": 1.651, "bond_order": 0.69, "charge": -1.01, "hydrogen_bonds_accepted": 0}, {"atoms": "Si2–O1", "group": "OH", "length_ang": 1.682, "bond_order": 0.67, "charge": -0.84, "hydrogen_bonds_accepted": 1, "angle_from_the_leaving_atom": 119}, {"atoms": "Si2–O3", "group": "OH₂", "length_ang": 1.861, "bond_order": 0.42, "charge": -0.71, "hydrogen_bonds_accepted": 0, "angle_from_the_leaving_atom": 87}, {"atoms": "Si2–O4", "group": "O(Si)", "length_ang": 1.647, "bond_order": 0.7, "charge": -1.01, "hydrogen_bonds_accepted": 0, "angle_from_the_leaving_atom": 122}, {"atoms": "Si2–F13", "group": "F", "length_ang": 1.706, "bond_order": 0.5, "charge": -0.61, "hydrogen_bonds_accepted": 0, "angle_from_the_leaving_atom": 93}]}, {"point": "saddle 5", "what": "Between the two ends of its descents, H33 moves from O16 to O12.", "unstable_mode_per_cm": "496i", "that_mode_mostly_changes": ["O12–H33", "O16–H33"], "free_energy_at_25_C_kJ_per_mol": {"ωB97M-V": 37.8, "PBE0-D3(BJ)": 43.8, "r²SCAN-D4": 35.4, "LC-ωPBE-D3(BJ)": 40.0, "ωB97M-V in C-PCM": 39.5}, "energy_without_thermal_terms_by_ωB97M-V_kJ_per_mol": -32.4, "centre": "Si2", "centre's_charge": 1.93, "centre's_neighbours": [{"atoms": "Si2–O12", "group": "OH(Si), which leaves", "length_ang": 1.821, "bond_order": 0.45, "charge": -0.91, "hydrogen_bonds_accepted": 0}, {"atoms": "Si2–O1", "group": "OH", "length_ang": 1.652, "bond_order": 0.76, "charge": -0.9, "hydrogen_bonds_accepted": 0, "angle_from_the_leaving_atom": 88}, {"atoms": "Si2–O3", "group": "OH₂", "length_ang": 1.729, "bond_order": 0.55, "charge": -0.72, "hydrogen_bonds_accepted": 0, "angle_from_the_leaving_atom": 87}, {"atoms": "Si2–O4", "group": "O(Si)", "length_ang": 1.647, "bond_order": 0.68, "charge": -1.01, "hydrogen_bonds_accepted": 0, "angle_from_the_leaving_atom": 89}, {"atoms": "Si2–F13", "group": "F", "length_ang": 1.691, "bond_order": 0.52, "charge": -0.63, "hydrogen_bonds_accepted": 0, "angle_from_the_leaving_atom": 174}], "other_changing_bonds": [{"atoms": "O12–H33", "length_ang": 1.206, "bond_order": 0.41}, {"atoms": "O16–H33", "length_ang": 1.21, "bond_order": 0.41}]}, {"point": "intermediate 4", "what": "an adduct", "molecules": "Si₅H₁₂O₇F⁺ + Cl⁻ + 3 H₂O", "free_energy_at_25_C_kJ_per_mol": {"ωB97M-V": 35.7, "PBE0-D3(BJ)": 42.4, "r²SCAN-D4": 36.5, "LC-ωPBE-D3(BJ)": 37.2, "ωB97M-V in C-PCM": 33.5}, "energy_without_thermal_terms_by_ωB97M-V_kJ_per_mol": -31.5, "centre": "Si2", "centre's_charge": 1.94, "centre's_neighbours": [{"atoms": "Si2–O12", "group": "OH(Si), which leaves", "length_ang": 1.856, "bond_order": 0.41, "charge": -0.86, "hydrogen_bonds_accepted": 0}, {"atoms": "Si2–O1", "group": "OH", "length_ang": 1.648, "bond_order": 0.76, "charge": -0.9, "hydrogen_bonds_accepted": 0, "angle_from_the_leaving_atom": 87}, {"atoms": "Si2–O3", "group": "OH₂", "length_ang": 1.709, "bond_order": 0.58, "charge": -0.74, "hydrogen_bonds_accepted": 0, "angle_from_the_leaving_atom": 86}, {"atoms": "Si2–O4", "group": "O(Si)", "length_ang": 1.646, "bond_order": 0.68, "charge": -1.01, "hydrogen_bonds_accepted": 0, "angle_from_the_leaving_atom": 87}, {"atoms": "Si2–F13", "group": "F", "length_ang": 1.682, "bond_order": 0.53, "charge": -0.62, "hydrogen_bonds_accepted": 0, "angle_from_the_leaving_atom": 176}]}, {"point": "saddle 6", "what": "Between the two ends of its descents, H19 moves from O3 to O15.", "unstable_mode_per_cm": "405i", "that_mode_mostly_changes": ["O15–H19", "O3–H19"], "free_energy_at_25_C_kJ_per_mol": {"ωB97M-V": 31.6, "PBE0-D3(BJ)": 37.5, "r²SCAN-D4": 31.4, "LC-ωPBE-D3(BJ)": 32.5, "ωB97M-V in C-PCM": 30.2}, "energy_without_thermal_terms_by_ωB97M-V_kJ_per_mol": -30.2, "note": "By ωB97M-V, with the thermal terms, it lies under a neighbouring minimum, and so is no barrier from that side.", "centre": "Si2", "centre's_charge": 1.93, "centre's_neighbours": [{"atoms": "Si2–O12", "group": "OH(Si), which leaves", "length_ang": 1.879, "bond_order": 0.4, "charge": -0.86, "hydrogen_bonds_accepted": 0}, {"atoms": "Si2–O1", "group": "OH", "length_ang": 1.651, "bond_order": 0.75, "charge": -0.9, "hydrogen_bonds_accepted": 0, "angle_from_the_leaving_atom": 87}, {"atoms": "Si2–O3", "group": "OH₂", "length_ang": 1.69, "bond_order": 0.62, "charge": -0.78, "hydrogen_bonds_accepted": 0, "angle_from_the_leaving_atom": 86}, {"atoms": "Si2–O4", "group": "O(Si)", "length_ang": 1.649, "bond_order": 0.67, "charge": -1.01, "hydrogen_bonds_accepted": 0, "angle_from_the_leaving_atom": 87}, {"atoms": "Si2–F13", "group": "F", "length_ang": 1.685, "bond_order": 0.53, "charge": -0.63, "hydrogen_bonds_accepted": 0, "angle_from_the_leaving_atom": 177}], "other_changing_bonds": [{"atoms": "O3–H19", "length_ang": 1.194, "bond_order": 0.42}, {"atoms": "O15–H19", "length_ang": 1.211, "bond_order": 0.41}], "other_imaginary_modes_counted_as_real_per_cm": ["6i"]}, "intermediate 2", "saddle 3", "the products' complex"], "barrier_at_25_C_kJ_per_mol": {"ωB97M-V": 58.3, "PBE0-D3(BJ)": 64.9, "r²SCAN-D4": 56.0, "LC-ωPBE-D3(BJ)": 61.1, "ωB97M-V in C-PCM": 64.8}}, "net_reaction": {"about": "That bond's reaction with the neutral reagent, between separate molecules in the continuum with no explicit water, each at 1 mol/L but for water, which is pure. Against eight measured equilibria, ωB97M-V's net reactions are 28 kJ/mol (109%) too favourable for the four in which HF replaces a borate's OH, and 6 (47%) off on average for the rest. Against the NBS tables (Wagman et al., J. Phys. Chem. Ref. Data 11, Suppl. 2, 1982), ωB97M-V in SMD hydrates a lone HF 14 kJ/mol (43%) too weakly, and a water 4 kJ/mol (16%) too strongly, which by itself makes the side with HF too high.", "smiles": "F + O[Si]1(O)O[SiH2]O[SiH2]O[SiH2]O[SiH2]O1 >> O[SiH2]O[SiH2]O[SiH2]O[SiH2]O[Si](O)(O)F", "free_energy_at_25_C_kJ_per_mol": {"ωB97M-V": -9.8, "PBE0-D3(BJ)": -8.6, "r²SCAN-D4": -14.4, "LC-ωPBE-D3(BJ)": -6.9, "CCSD(T)": -6.5, "ωB97M-V in C-PCM": -8.6}, "energy_without_thermal_terms_by_ωB97M-V_kJ_per_mol": -48.4}, "other_saddles_or_held_points": {"about": "These are the structures' own B3LYP-D4 energies, with no thermal terms, above the reactants' complex. None is on the paths above.", "list": [{"between": ["the products' complex", "intermediate 1"], "is_a_saddle": true, "energy_kJ_per_mol": 45.3, "changing_bonds_ang": ["Si–O 2.25", "O–H 1.03", "O–H 1.51"]}]}, "starts_in_the_search": 9945, "series": ["Si(OH)₂ in a ring of O and SiH₂, in which what changes is the ring's size", "Si(OH)₂–O in the ring Si(OH)₂O(SiH₂O)₄ with each etchant"], "structures_ang": {"the separate cluster": ["O -0.365 1.023 1.931", "Si 0.872 1.494 0.974", "O 1.691 2.681 1.723", "O 1.939 0.295 0.734", "Si 2.271 -1.304 0.605", "O 0.891 -2.122 0.268", "Si -0.700 -2.386 0.527", "O -1.535 -1.003 0.171", "Si -2.364 -0.320 -1.086", "O -1.320 0.528 -2.017", "Si -0.085 1.610 -2.015", "O 0.297 1.988 -0.466", "H -1.011 0.399 1.554", "H 1.243 3.515 1.929", "H 3.207 -1.499 -0.515", "H 2.822 -1.783 1.888", "H -1.144 -3.466 -0.373", "H -0.935 -2.683 1.951", "H -3.366 0.586 -0.496", "H -2.961 -1.382 -1.917", "H -0.524 2.843 -2.692", "H 1.077 0.986 -2.677"], "the reactants' complex": ["O -0.335 -0.575 0.247", "Si -1.422 0.577 -0.205", "O -2.547 0.853 0.929", "O -0.531 1.901 -0.497", "Si 0.857 2.591 -1.021", "O 2.129 1.595 -0.683", "Si 2.784 0.185 -1.246", "O 1.797 -0.440 -2.381", "Si 0.819 -1.581 -3.026", "O -0.611 -0.895 -3.416", "Si -2.137 -0.411 -3.086", "O -2.224 0.120 -1.536", "F -1.399 -2.861 1.018", "Cl -1.511 0.698 3.857", "O -2.256 -2.261 3.183", "O 2.674 1.728 2.137", "O 1.006 -0.141 2.461", "H -0.688 -1.479 0.441", "H -2.264 0.882 1.876", "H 1.069 3.837 -0.266", "H 0.771 2.808 -2.478", "H 4.085 0.502 -1.865", "H 2.925 -0.738 -0.104", "H 0.611 -2.665 -2.044", "H 1.435 -2.071 -4.273", "H -3.064 -1.550 -3.231", "H -2.474 0.701 -3.994", "H 0.228 0.168 3.029", "H 2.645 1.872 1.170", "H -1.779 -2.602 1.944", "H -2.041 -1.321 3.414", "H 2.388 2.568 2.533", "H -3.225 -2.318 3.201", "H 1.680 0.651 2.363", "H 0.604 -0.325 1.552"], "saddle 1": ["O -0.081 -2.039 1.181", "Si -0.528 -1.014 -0.022", "O -1.799 -1.365 -1.044", "O -0.165 0.572 0.128", "Si -0.058 1.852 1.134", "O 0.756 1.419 2.492", "Si 1.771 0.385 3.250", "O 2.833 -0.258 2.185", "Si 3.574 -0.290 0.728", "O 3.150 -1.646 -0.083", "Si 2.041 -2.338 -1.079", "O 0.679 -1.432 -1.128", "F -2.105 -0.582 1.322", "Cl -3.039 2.635 -1.586", "O -1.933 0.302 -3.068", "O 0.587 0.399 -3.260", "O -3.817 0.976 0.750", "H -0.629 -2.012 1.979", "H -2.675 -1.350 -0.627", "H 0.709 2.897 0.427", "H -1.382 2.343 1.550", "H 0.999 -0.717 3.856", "H 2.517 1.150 4.269", "H 5.031 -0.340 0.947", "H 3.163 0.901 -0.046", "H 1.771 -3.699 -0.579", "H 2.591 -2.363 -2.449", "H -3.023 0.278 1.023", "H 0.755 -0.210 -2.504", "H -2.299 1.136 -2.613", "H -1.959 -0.419 -2.357", "H 0.970 1.251 -2.995", "H -0.914 0.446 -3.235", "H -3.966 1.584 1.497", "H -3.525 1.547 -0.044"], "intermediate 1": ["O -0.786 -2.316 1.876", "Si -0.015 -1.615 0.560", "O -0.955 -1.154 -0.775", "O 1.627 -1.347 0.570", "Si 2.974 -1.504 -0.328", "O 2.821 -0.657 -1.728", "Si 2.158 0.467 -2.699", "O 1.367 1.612 -1.787", "Si 1.794 2.606 -0.524", "O 1.776 1.743 0.858", "Si 0.813 0.990 1.962", "O -0.288 -0.005 1.259", "F 0.200 -3.161 -0.170", "Cl -3.454 2.551 -0.593", "O -1.299 1.024 -1.901", "O -2.695 0.717 1.636", "O -3.513 -1.672 1.924", "H -0.778 -3.285 1.844", "H -1.074 -1.855 -1.435", "H 3.229 -2.912 -0.694", "H 4.094 -0.936 0.447", "H 1.133 -0.140 -3.566", "H 3.237 1.125 -3.459", "H 0.786 3.681 -0.485", "H 3.167 3.096 -0.747", "H 0.022 2.033 2.652", "H 1.696 0.282 2.905", "H -3.939 -2.086 1.157", "H -3.027 1.282 0.867", "H -0.405 1.450 -1.887", "H -1.987 1.616 -1.437", "H -3.187 -0.187 1.687", "H -1.709 0.461 1.451", "H -1.192 0.114 -1.372", "H -2.590 -2.024 1.934"], "saddle 2": ["O -1.402 -0.307 0.630", "Si -1.804 -0.320 -1.010", "O -3.137 0.493 -1.576", "O -0.738 -1.026 -2.069", "Si 0.006 -2.454 -2.325", "O 0.710 -2.986 -0.941", "Si 1.224 -2.829 0.598", "O 1.999 -1.386 0.799", "Si 2.770 -0.233 -0.095", "O 1.736 0.418 -1.169", "Si 0.637 1.434 -1.820", "O -0.867 1.233 -1.153", "F -2.681 -1.774 -0.789", "Cl -1.348 3.642 2.591", "O 0.206 1.250 1.788", "O -2.003 3.196 -0.302", "O 1.482 -0.229 3.451", "H -1.768 -1.028 1.163", "H -3.943 -0.044 -1.597", "H 1.061 -2.227 -3.332", "H -0.949 -3.488 -2.770", "H 0.082 -2.850 1.530", "H 2.177 -3.922 0.872", "H 3.258 0.788 0.849", "H 3.868 -0.866 -0.852", "H 0.609 1.207 -3.275", "H 1.014 2.827 -1.503", "H -2.963 3.059 -0.391", "H -1.815 3.347 0.680", "H -0.466 0.612 1.325", "H 0.683 0.742 2.536", "H -0.299 2.049 2.152", "H -1.459 2.253 -0.690", "H 2.212 0.203 3.923", "H 1.908 -0.786 2.772"], "intermediate 2": ["O -1.447 -0.303 0.627", "Si -1.852 -0.388 -0.999", "O -3.142 0.454 -1.594", "O -0.744 -1.043 -2.032", "Si 0.030 -2.453 -2.323", "O 0.741 -2.994 -0.949", "Si 1.247 -2.835 0.593", "O 2.009 -1.384 0.793", "Si 2.773 -0.227 -0.100", "O 1.727 0.408 -1.177", "Si 0.652 1.407 -1.873", "O -0.867 1.224 -1.175", "F -2.710 -1.828 -0.782", "Cl -1.345 3.613 2.773", "O 0.165 1.279 1.801", "O -1.950 3.287 -0.245", "O 1.458 -0.219 3.428", "H -1.805 -1.008 1.187", "H -3.965 -0.056 -1.635", "H 1.076 -2.177 -3.326", "H -0.913 -3.489 -2.787", "H 0.100 -2.859 1.519", "H 2.208 -3.919 0.872", "H 3.241 0.808 0.839", "H 3.878 -0.846 -0.857", "H 0.580 1.118 -3.311", "H 1.007 2.812 -1.597", "H -2.912 3.226 -0.354", "H -1.801 3.412 0.729", "H -0.499 0.650 1.337", "H 0.655 0.752 2.531", "H -0.346 2.064 2.202", "H -1.321 2.079 -0.763", "H 2.187 0.212 3.902", "H 1.884 -0.775 2.748"], "saddle 3": ["O -1.589 -0.346 0.552", "Si -1.990 -0.653 -1.026", "O -3.147 0.230 -1.760", "O -0.793 -1.251 -1.949", "Si 0.151 -2.563 -2.222", "O 0.833 -3.057 -0.818", "Si 1.243 -2.850 0.749", "O 1.981 -1.386 0.945", "Si 2.766 -0.258 0.027", "O 1.761 0.288 -1.131", "Si 0.760 1.310 -1.920", "O -0.766 1.250 -1.286", "F -2.892 -2.000 -0.774", "Cl -1.556 3.603 2.759", "O -0.008 1.321 1.743", "O -1.884 3.388 -0.331", "O 1.189 -0.163 3.439", "H -1.978 -0.945 1.210", "H -2.889 1.097 -2.104", "H 1.209 -2.160 -3.164", "H -0.667 -3.672 -2.747", "H 0.041 -2.853 1.602", "H 2.191 -3.919 1.115", "H 3.164 0.832 0.936", "H 3.922 -0.895 -0.632", "H 0.725 0.894 -3.333", "H 1.244 2.698 -1.763", "H -2.832 3.341 -0.529", "H -1.831 3.490 0.652", "H -0.635 0.697 1.246", "H 0.447 0.786 2.495", "H -0.549 2.091 2.139", "H -1.167 2.083 -0.869", "H 1.669 -0.711 2.788", "H 1.877 0.282 3.960"], "the products' complex": ["O -1.462 0.545 -0.779", "Si -0.385 1.723 -1.017", "O 1.104 1.190 -1.422", "O -0.338 2.671 0.281", "Si -1.082 3.271 1.619", "O -2.569 2.615 1.759", "Si -3.565 1.318 1.848", "O -2.731 -0.019 2.274", "Si -1.447 -1.022 2.190", "O -0.071 -0.133 2.184", "Si 1.559 -0.048 2.056", "O 2.026 -0.361 0.502", "F -0.825 2.617 -2.276", "Cl -1.057 -1.979 -2.524", "O 1.386 -2.672 -0.647", "O 3.185 -2.059 -2.600", "O 1.405 -0.503 -3.427", "H -1.403 -0.284 -1.318", "H 1.559 0.639 -0.718", "H -0.257 2.937 2.793", "H -1.237 4.727 1.443", "H -4.559 1.584 2.905", "H -4.211 1.116 0.537", "H -1.522 -1.850 0.972", "H -1.465 -1.861 3.407", "H 1.985 1.332 2.340", "H 2.165 -1.035 2.976", "H 1.270 -3.463 -0.098", "H 2.195 -1.146 -3.142", "H 0.541 -2.553 -1.142", "H 1.811 -1.261 0.119", "H 2.665 -2.474 -1.869", "H 0.555 -1.025 -3.258", "H 3.397 -2.774 -3.221", "H 1.375 0.237 -2.745"], "saddle 4": ["O -1.141 -0.749 1.231", "Si -1.609 0.531 0.264", "O -3.198 0.935 0.136", "O -0.477 1.710 0.111", "Si 0.791 2.060 -0.858", "O 1.859 0.821 -0.916", "Si 2.354 -0.687 -0.551", "O 1.634 -1.752 -1.597", "Si 1.204 -1.787 -3.193", "O -0.159 -0.915 -3.421", "Si -1.617 -0.488 -2.787", "O -1.454 -0.245 -1.201", "F -1.854 1.414 2.162", "Cl 2.348 1.521 2.691", "O -0.237 3.001 2.825", "O -0.396 -3.020 0.079", "O 0.309 -0.567 3.207", "H -0.907 -1.599 0.751", "H -3.552 1.416 0.898", "H 1.463 3.253 -0.314", "H 0.316 2.294 -2.239", "H 3.816 -0.744 -0.739", "H 1.938 -1.101 0.796", "H 0.962 -3.201 -3.536", "H 2.276 -1.182 -4.008", "H -2.569 -1.595 -3.029", "H -2.044 0.744 -3.484", "H 1.044 0.118 3.017", "H 0.321 -2.767 -0.534", "H 0.672 2.552 2.797", "H -1.013 2.246 2.509", "H -1.082 -3.409 -0.487", "H -0.399 3.257 3.750", "H 0.747 -1.429 3.329", "H -0.345 -0.637 2.340"], "intermediate 3": ["O 1.289 1.355 -0.166", "Si 0.314 0.002 0.058", "O -0.791 1.054 1.124", "O 0.552 -0.940 1.388", "Si 1.458 -2.229 1.830", "O 0.888 -3.596 1.128", "Si -0.186 -4.242 0.075", "O 0.359 -4.090 -1.459", "Si 0.298 -3.312 -2.897", "O -0.837 -2.134 -2.852", "Si -1.223 -0.579 -2.515", "O -0.986 -0.215 -0.936", "F 1.336 -0.950 -0.922", "Cl 1.171 4.937 2.457", "O 0.333 2.040 3.227", "O -2.033 3.119 -0.138", "O 0.501 3.784 -0.162", "H 0.869 2.823 -0.159", "H -0.378 1.454 1.964", "H 2.868 -2.048 1.432", "H 1.327 -2.374 3.293", "H -0.295 -5.680 0.381", "H -1.481 -3.540 0.202", "H 1.628 -2.749 -3.200", "H -0.118 -4.287 -3.925", "H -2.662 -0.416 -2.789", "H -0.398 0.315 -3.356", "H 2.067 1.207 -0.726", "H -1.325 1.757 0.674", "H 0.592 2.980 3.057", "H -0.249 2.070 4.003", "H -2.451 2.940 -0.997", "H -2.669 3.658 0.360", "H 0.736 4.208 0.743", "H -0.502 3.674 -0.194"], "saddle 5": ["O -0.806 -2.140 2.078", "Si 0.044 -1.455 0.838", "O -0.768 -0.681 -0.478", "O 1.685 -1.308 0.829", "Si 2.939 -1.657 -0.165", "O 2.599 -1.148 -1.684", "Si 1.891 -0.078 -2.699", "O 1.523 1.307 -1.905", "Si 1.931 2.423 -0.779", "O 1.872 1.747 0.707", "Si 1.152 1.211 2.067", "O -0.073 0.133 1.720", "F 0.036 -2.875 -0.080", "Cl -4.343 0.618 0.196", "O -1.522 1.727 -0.584", "O -2.308 0.672 2.463", "O -2.864 -1.633 -1.473", "H -1.029 -3.073 1.943", "H -0.996 0.332 -0.486", "H 3.185 -3.111 -0.220", "H 4.111 -0.925 0.352", "H 0.638 -0.648 -3.227", "H 2.851 0.222 -3.780", "H 0.970 3.537 -0.874", "H 3.321 2.868 -1.005", "H 0.475 2.332 2.748", "H 2.170 0.583 2.922", "H -3.467 -0.977 -1.043", "H -2.580 0.023 3.136", "H -1.462 2.053 -1.495", "H -2.483 1.573 -0.423", "H -2.981 0.610 1.721", "H -1.191 0.402 2.084", "H -1.544 -1.162 -0.977", "H -2.974 -1.501 -2.428"], "intermediate 4": ["O -1.001 -2.325 1.956", "Si -0.125 -1.523 0.813", "O -0.916 -0.739 -0.482", "O 1.484 -1.221 0.990", "Si 2.891 -1.495 0.196", "O 2.754 -0.995 -1.358", "Si 2.186 0.075 -2.457", "O 1.516 1.366 -1.703", "Si 1.665 2.502 -0.533", "O 1.441 1.809 0.928", "Si 0.688 1.202 2.230", "O -0.435 0.028 1.784", "F 0.091 -2.875 -0.166", "Cl -4.448 1.746 0.572", "O -1.647 1.608 -0.605", "O -2.722 0.346 2.654", "O -1.515 -1.882 -2.681", "H -1.142 -3.265 1.769", "H -1.235 0.289 -0.516", "H 3.220 -2.933 0.182", "H 3.927 -0.701 0.883", "H 1.136 -0.569 -3.267", "H 3.320 0.523 -3.289", "H 0.656 3.548 -0.771", "H 3.039 3.045 -0.553", "H -0.132 2.241 2.880", "H 1.683 0.623 3.142", "H -2.295 -1.460 -3.076", "H -3.121 -0.519 2.845", "H -1.671 1.894 -1.532", "H -2.583 1.691 -0.269", "H -3.323 0.782 1.985", "H -1.446 0.161 2.144", "H -1.132 -1.221 -1.364", "H -0.805 -1.757 -3.333"], "saddle 6": ["O -0.976 -2.342 1.970", "Si -0.126 -1.543 0.802", "O -0.935 -0.764 -0.460", "O 1.481 -1.221 0.980", "Si 2.888 -1.467 0.180", "O 2.741 -0.950 -1.368", "Si 2.130 0.117 -2.447", "O 1.497 1.415 -1.674", "Si 1.660 2.528 -0.484", "O 1.444 1.811 0.967", "Si 0.698 1.179 2.261", "O -0.432 0.020 1.800", "F 0.110 -2.910 -0.154", "Cl -4.307 1.920 0.510", "O -1.584 1.543 -0.657", "O -2.756 0.347 2.630", "O -1.536 -1.967 -2.685", "H -1.108 -3.285 1.793", "H -1.262 0.381 -0.542", "H 3.238 -2.899 0.146", "H 3.917 -0.668 0.872", "H 1.046 -0.526 -3.212", "H 3.232 0.557 -3.326", "H 0.653 3.582 -0.695", "H 3.035 3.066 -0.505", "H -0.113 2.210 2.937", "H 1.697 0.580 3.156", "H -2.321 -1.557 -3.085", "H -3.182 -0.517 2.750", "H -1.600 1.783 -1.599", "H -2.518 1.687 -0.303", "H -3.312 0.832 1.961", "H -1.431 0.157 2.137", "H -1.140 -1.262 -1.317", "H -0.829 -1.835 -3.337"]}, "run_times": ["search by a learned potential (OrbMol-v2) plus a model of solvation (35 atoms): 848 s on 32 vCPUs (Intel Xeon).", "convergence of saddles, with the descents to their ends, by B3LYP-D4 in C-PCM water, in PySCF, 9 runs (35 atoms): 977 to 3,062 s each on 16 vCPUs (AMD EPYC, Intel Xeon).", "relaxation of the lowest candidates by B3LYP-D4 in C-PCM water, in PySCF, 8 runs (24 to 35 atoms): 103 to 1,673 s each on 16 vCPUs (AMD EPYC, Intel Xeon).", "vibrations by B3LYP-D4 in C-PCM water, in PySCF, 25 runs (24 to 35 atoms): 524 to 2,151 s each on 32 vCPUs (AMD EPYC, Intel Xeon).", "def2-TZVPD single points in PySCF, in four functionals in SMD water, and in ωB97M-V also in C-PCM and a vacuum, 14 runs (35 atoms): 672 to 1,265 s each on 16 vCPUs (AMD EPYC, Intel Xeon).", "search by a learned potential (OrbMol-v2) plus a model of solvation, 3 runs (13 to 24 atoms): 255 to 430 s each on 16 vCPUs (AMD EPYC, Intel Xeon).", "relaxation of the lowest candidates by B3LYP-D4 in C-PCM water, in PySCF (22 atoms): 421 s on 8 vCPUs (AMD EPYC).", "vibrations by B3LYP-D4 in C-PCM water, in PySCF (22 atoms): 723 s on 16 vCPUs (AMD EPYC).", "relaxation of the lowest candidates by B3LYP-D4 in C-PCM water, in PySCF, 2 runs (2 to 13 atoms): 12 to 258 s each on 4 vCPUs (AMD EPYC).", "vibrations by B3LYP-D4 in C-PCM water, in PySCF, 2 runs (2 to 13 atoms): 7 to 166 s each on 4 vCPUs (AMD EPYC).", "search by a learned potential (OrbMol-v2) plus a model of solvation (2 atoms): 11 s on 4 vCPUs (AMD EPYC).", "def2-TZVPD single points in PySCF, in four functionals in SMD water, and in ωB97M-V also in C-PCM and a vacuum, 3 runs (2 to 22 atoms): 11 to 1,274 s each on 4 vCPUs (AMD EPYC).", "def2-TZVPD single points in PySCF, in four functionals in SMD water, and in ωB97M-V also in C-PCM and a vacuum (24 atoms): 497 s on 8 vCPUs (AMD EPYC)."]}